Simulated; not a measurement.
{"title": "Next cycle's ligand exchange, on α-cristobalite SiO₂(101) with 4.9 single silanols per nm²: first TaCl₅ binds at O–H and loses Cl as HCl; then H₂O replaces the grafted group's Cl with OH, releasing HCl (four times); and in this step Ti(OMe)₄ monomer binds at the grafted group's O–H and loses OMe as MeOH", "sort": "next cycle's ligand exchange", "process": "Steps of this sort occur in a precursor's half-cycle of atomic layer deposition. These molecules and this surface are one of many combinations that were calculated for comparison, and need not be a working process.", "equation": "Ta–O–H* + Ti(OMe)₄ → Ta–O–Ti(OMe)₃* + MeOH", "notation": "A star marks what is bound to the surface. The atoms before a grafted atom count the surface's hydrogens that its ligands have taken, and it may be bonded to more. OMe is methoxo. Ti(OMe)₄ arrives as a monomer. Such compounds can form dimers or chains, and the energies leave out what it takes to part those.", "surface": "α-cristobalite SiO₂(101) with 4.9 single silanols per nm², carrying the product of O–H* + TaCl₅ → O–TaCl₄* + HCl, and then of O–TaCl₄* + H₂O → O–TaCl₃(OH)* + HCl, and then of O–TaCl₃(OH)* + H₂O → O–TaCl₂(OH)₂* + HCl, and then of O–TaCl₂(OH)₂* + H₂O → O–TaCl(OH)₃* + HCl, and then of O–TaCl(OH)₃* + H₂O → O–Ta(OH)₄* + HCl. Its Ta atom is bonded to one O and one OH of the face's own", "molecules": ["TaCl₅, tantalum pentachloride", "H₂O, water", "Ti(OMe)₄, tetramethoxotitanium", "MeOH, methanol"], "series": [{"series": "on α-cristobalite SiO₂(101) with 4.9 single silanols per nm²: first TaCl₅ binds at O–H and loses Cl as HCl; then H₂O replaces the grafted group's Cl with OH, releasing HCl (four times); and in this step TiL₄ binds at the grafted group's O–H and loses L as HL", "what_changes": "the ligand L", "here": "OMe (monomer)"}, {"series": "on α-cristobalite SiO₂(101) with 4.9 single silanols per nm², at a grafted M–OH: Ti(OMe)₄ monomer binds at O–H and loses OMe as MeOH", "what_changes": "the hydroxide or amide that is grafted beneath", "here": "Ta(OH)₄"}], "method": {"slab": "The slab was cut from the bulk crystal, with two sheets of tetrahedra. Its lowest layers are held at the bulk's places, and their cut bonds are capped with H. Its top was annealed with the learned potential PET-MAD-S 1.6, and r²SCAN+rVV10 then chose among several forms. The cell has r²SCAN+rVV10's own lattice constants. For this record DFT relaxed all but the 40 held atoms of the slab's 120 (TaSi₃₂H₁₉O₆₈), in a periodic cell of 12.86 by 12.86 Å at 99° (1.63 nm²) that is 27.5 Å high. Any DFT that went into making the slab beforehand, as for its lattice constants, was done in our DFT code, another plane-wave PAW code.", "dft": "Plane-wave PAW DFT in VASP 6.6.1, with a cutoff of 500 eV, the Γ point alone, Gaussian smearing of 0.01 eV and a dipole correction. Each gas is one molecule in a box, at the same cutoff. The PAW datasets are VASP's C_GW_new, H_GW, O_GW_new, Si, Ta_sv_GW and Ti_sv_GW, whose projectors are applied in real space on slabs. Structures were converged on r²SCAN+rVV10's own forces, to 0.03 eV/Å unless a doubt says otherwise, by our optimiser, in which a learned potential only chooses the next point. Each energy is then a single point from a fresh start, with its total moment held at a whole number. Where a closed shell on a slab had orbitals that polarise easily, or a narrow gap, a start with opposed moments was tried too, and a triplet if that won, if the gap was narrow or, in r²SCAN+rVV10, if one atom had filled and empty levels close together. A molecule with a small gap was tried at other total moments. Other methods began from r²SCAN+rVV10's moments, and on a slab kept an open shell's total. The lowest state is given, and that search can miss a lower one. The values in HSE06-D3(BJ), rev-vdW-DF2 and RPBE are such single points on r²SCAN+rVV10's structures, and not those methods' own minima or saddles. RPBE has no dispersion term, so can put a state that dispersion binds, as it does a large adsorbed molecule, far too high. Short launches in RPBE start each run, seed its spins, and print the charges of r²SCAN+rVV10's orbitals, which they then hold still. Their energies and forces, of which VASP can warn, aren't used.", "search": "Paths were searched with the potential PET-MAD (PET-MAD-S 1.6, learned from r²SCAN without spin), with D3(BJ) added. From 8 choices of reacting atoms it relaxed 282 poses with the bonds half made, tried to climb from 37 of them to saddles, and drove the bonds from 20 other starts, and found 34 paths, repeats included. The choices were of these sorts: at an OH bonded to one Ta, with that group's own hydrogen; at an OH bonded to one Ta, with the proton of a neighbour, an OH bonded to one Ta. A second learned potential made 189 further searches for saddles and relaxed 200 poses of the adsorbed gas. The path that is given began as the second potential's proposal. 10 of the lowest paths were then tried in DFT. The record gives one that runs downhill from the gas if there is one, and otherwise the lowest, preferring those without side reactions. Each saddle has a negative curvature in DFT, and was followed down on both sides. A lower path, or another reaction altogether, may exist. Any barrier between the gas and the path's start wasn't searched for in DFT.", "zero_point_terms": "They are harmonic, from the vibrations of 12 atoms at and around the reacting bonds, with all the others held. Each is for r²SCAN+rVV10's own states, and needn't suit a method whose value is between others. None is given for a value whose free molecule isn't wholly among those atoms. DFT's are from central differences of 0.03 Å, which soften the turning of an X–H, so that a free H₂'s or HF's reads up to about 200i cm⁻¹. "}, "known_errors": ["This sort of step missed our check against measurements. Against 4 measured apparent activation energies, of silanes with silica's OH and of water with Al–CH₃, with zero-point terms added, r²SCAN+rVV10 was off by 0.27 eV on average (31% of their mean size), and too low in 2. On the same structures the error was 0.26 eV (30%) in HSE06-D3(BJ), 0.28 eV (33%) in rev-vdW-DF2, 0.48 eV (56%) in RPBE. Of 5 differences over 0.3 eV between those cases, r²SCAN+rVV10 had the right sign in 3, and was off by 0.45 eV (55%) on average. One reference was measured in supercritical CO₂, and one is our slope through two measured rates. No barrier of a metal precursor, or on a nitride, was checked. As a rough test of energies, one molecule's ligand exchanges in r²SCAN+rVV10 released this share of a whole cycle's measured heat, which includes the film's condensation: 72% for Al₂O₃. These checks, and any counts of repeated searches, are from calculations in our DFT code, another code. On our DFT code's structures for 81 cases, VASP's barriers and energies differed from that code's by a mean 0.016 eV in r²SCAN+rVV10 (1.4% of their mean size), by 0.009 eV or less in HSE06-D3(BJ) and RPBE (under 1%), and by 0.031 eV in rev-vdW-DF2 (3%). In the 38 quickest of 64 cases that were repeated whole, r²SCAN+rVV10's values differed by a median 0.013 eV (1%). But three of those searches ended with another path or site, and had values up to fourfold, or 1.5 eV, apart.", "In 97 random steps of this kind, searched with one potential, a second search with twice the tries found a path more than 0.1 eV lower, or one with no barrier, in 16, where barriers averaged 0.9 eV. Three slower ones hadn't ended, and neither search can find a mechanism that wasn't among its routes.", "In our DFT code, a finer k-mesh moved barriers and reaction energies by under 0.01 eV on average (under 1%), and by 0.17 eV at most.", "Energies are electronic ones, extrapolated to no smearing, with no zero-point, thermal or entropy terms and no spin–orbit coupling. They hold for this slab and coverage, and the slab's size wasn't varied for this case."], "doubts": ["Some of these results are doubtful; see the notes after them."], "reacting_bonds": {"site_and_mechanism": "at an OH bonded to one Ta, with that group's own hydrogen", "bonds_to_form": ["H118–O123", "Ti121–O117"], "bonds_to_break": ["O117–H118"], "bonds_free_to_break_or_stay": ["Ti121–O123"]}, "outcome": "Two saddles were found on the path. The path's largest rise is from the adsorbed complex to the products apart.", "values": [{"quantity": "barrier", "definition": "The energy of saddle 2 less that of the adsorbed complex. It's the path's largest rise from a minimum to a later saddle. The path itself starts 0.45 eV above the latter, and no barrier between those two was calculated.", "eV": {"r²SCAN+rVV10": 0.46, "HSE06-D3(BJ)": 0.41, "rev-vdW-DF2": 0.44, "RPBE": 0.23}, "agreement": "The slab's 3 methods with dispersion span 0.05 eV, or 11% of r²SCAN+rVV10's value.", "zero_point_term_to_add_eV": {"r²SCAN+rVV10": 0.05}}, {"quantity": "saddle's energy from the gas", "definition": "The energy of saddle 2 less that of the reactants apart. It's negative where the saddle lies below the gas's level.", "eV": {"r²SCAN+rVV10": -1.25, "HSE06-D3(BJ)": -1.16, "rev-vdW-DF2": -1.07, "RPBE": 0.3}, "agreement": "The slab's 3 methods with dispersion agree on the sign, and span 0.18 eV, or 14% of r²SCAN+rVV10's value. RPBE, without dispersion, has the opposite sign to r²SCAN+rVV10."}, {"quantity": "reverse barrier", "definition": "The energy of saddle 2 less that of the path's end. It's the largest such rise on the way back from the path's end.", "eV": {"r²SCAN+rVV10": 0.32, "HSE06-D3(BJ)": 0.27, "rev-vdW-DF2": 0.26, "RPBE": 0.19}, "agreement": "The slab's 3 methods with dispersion span 0.06 eV, or 19% of r²SCAN+rVV10's value.", "zero_point_term_to_add_eV": {"r²SCAN+rVV10": -0.01}}, {"quantity": "largest rise", "definition": "Each method's own largest rise from one state to a later one, between the reactants and the products, among the states that it calculated. In r²SCAN+rVV10 it's from the adsorbed complex to the products apart.", "eV": {"r²SCAN+rVV10": 0.99, "HSE06-D3(BJ)": 0.86, "rev-vdW-DF2": 0.91, "RPBE": 0.3}, "agreement": "The slab's 3 methods with dispersion span 0.13 eV, or 13% of r²SCAN+rVV10's value.", "zero_point_term_to_add_eV": {"r²SCAN+rVV10": -0.01}}, {"quantity": "adsorption energy", "definition": "The energy of the adsorbed complex less that of the reactants apart. It's negative where the gas binds, before it reacts. Only places near the reacting sites were searched.", "eV": {"r²SCAN+rVV10": -1.71, "HSE06-D3(BJ)": -1.58, "rev-vdW-DF2": -1.51, "RPBE": 0.07}, "agreement": "The slab's 3 methods with dispersion agree on the sign, and span 0.20 eV, or 12% of r²SCAN+rVV10's value. RPBE, without dispersion, has the opposite sign to r²SCAN+rVV10."}, {"quantity": "reaction energy", "definition": "The energy of the products apart less that of the reactants apart. It's negative where the step releases energy. The surface after was relaxed from this path's end, and may not be in its lowest form.", "eV": {"r²SCAN+rVV10": -0.72, "HSE06-D3(BJ)": -0.71, "rev-vdW-DF2": -0.6, "RPBE": 0.04}, "agreement": "The slab's 3 methods with dispersion agree on the sign, and span 0.12 eV, or 17% of r²SCAN+rVV10's value. RPBE, without dispersion, has the opposite sign to r²SCAN+rVV10."}, {"quantity": "reaction energy to the lowest product found", "definition": "The same equation's energy, to the lowest product of a separate search over sites and conformers, which a learned potential proposed and DFT relaxed. No path to that product was calculated. This case's series take this value. Its route or site, before it relaxed: at an OH on Ta, with the proton of a neighbour, an OH bonded to one Si and one Ta, with the protons on and beside the graft free to move.", "eV": {"r²SCAN+rVV10": -1.06, "HSE06-D3(BJ)": -1.07, "rev-vdW-DF2": -0.9, "RPBE": 0.06}, "agreement": "The slab's 3 methods with dispersion agree on the sign, and span 0.17 eV, or 16% of r²SCAN+rVV10's value. RPBE, without dispersion, has the opposite sign to r²SCAN+rVV10."}, {"quantity": "reaction energy before anything leaves", "definition": "The energy of the path's end less that of the reactants apart.", "eV": {"r²SCAN+rVV10": -1.57, "HSE06-D3(BJ)": -1.43, "rev-vdW-DF2": -1.32, "RPBE": 0.11}, "agreement": "The slab's 3 methods with dispersion agree on the sign, and span 0.25 eV, or 16% of r²SCAN+rVV10's value. RPBE, without dispersion, has the opposite sign to r²SCAN+rVV10."}, {"quantity": "desorption energy of what leaves", "definition": "The energy of the products apart less that of the path's end. It includes the surface's relaxation afterwards, and no barrier to it was searched for.", "eV": {"r²SCAN+rVV10": 0.85, "HSE06-D3(BJ)": 0.72, "rev-vdW-DF2": 0.72, "RPBE": -0.07}, "agreement": "The slab's 3 methods with dispersion agree on the sign, and span 0.13 eV, or 15% of r²SCAN+rVV10's value. RPBE, without dispersion, has the opposite sign to r²SCAN+rVV10.", "zero_point_term_to_add_eV": {"r²SCAN+rVV10": -0.07}}], "notes": ["Where two minima follow each other on the path, the saddle between them wasn't located. They can differ in conformation or in bonding.", "In the search for the lowest product the protons around the graft could move. So its bridging O usually keeps an H, with a neighbouring group having lost one instead, and the graft can gain a further bond to the surface. The equation shows neither.", "No rate is given, since the barrier or the vibrations that were calculated don't support one.", "HSE06-D3(BJ)'s exact exchange is on VASP's coarser grid (PRECFOCK = Fast). "], "states": {"about": "All of these are r²SCAN+rVV10's, unless a key names another method. An atom's number is its place in the cell, and a bonded neighbour is any atom within about 1.3 times the sum of the covalent radii, which at a saddle can be a mere contact. Energies count from the surface before the step, with any arriving gas far away. An imaginary wavenumber is from DFT's curvature along a direction that the optimiser's model gave, so its size is roughly a lower limit. Stiff vibrations are the harmonic ones above 1300 cm⁻¹, of the atoms around the reacting bonds alone. A slab's gap and edges are those of the whole thin slab at its k-points, surface states and underside included, so they aren't the material's own. Where a molecule has no bound empty level, its LUMO is a state of its box. The dipole is the whole cell's, and is positive where its positive end is on top. Bader's charges are from VASP's smooth valence density, in basins that critic2 found, and in tests lay up to 0.23 e from those of our DFT code (about 6% of Si's, and 10% of H's). ", "in_order": [{"state": "the surface before the step", "is": "a minimum", "lengths_Å": {"O117–H118": 0.96}, "stiff_vibrations_per_cm": [3841], "bonded_neighbours_Å": {"O117": "H118 0.96, Ta110 1.88", "H118": "O117 0.96"}, "bader_charges_e": {"O117": -1.23, "H118": 0.69}, "gap_eV": {"r²SCAN+rVV10": 5.74, "HSE06-D3(BJ)": 6.96}, "band_edges_from_the_vacuum_eV": {"r²SCAN+rVV10": {"highest_filled": -7.53, "lowest_empty": -1.79}, "HSE06-D3(BJ)": {"highest_filled": -8.42, "lowest_empty": -1.46}}, "dipole_e_Å": 0.16}, {"state": "the arriving gas", "is": "a molecule of TiC₄H₁₂O₄", "lengths_Å": {"Ti121–O123": 1.8}, "stiff_vibrations_per_cm": [1464, 1478, 1483, 2979, 3046, 3051], "bonded_neighbours_Å": {"Ti121": "O133 1.80, O138 1.80, O123 1.80, O128 1.80", "O123": "C122 1.40, Ti121 1.80"}, "bader_charges_e": {"Ti121": 2.24, "O123": -1.16}, "homo_lumo_gap_eV": {"r²SCAN+rVV10": 4.83, "HSE06-D3(BJ)": 6.11}}, {"state": "the adsorbed complex", "is": "a minimum off the path, the lowest that was found with the gas whole, which may lie at another site", "energy_eV": -1.71, "lengths_Å": {"Ti121–O123": 1.8, "Ti121–O119": 2.18, "O138–H112": 1.41}, "stiff_vibrations_per_cm": [1456, 1468, 1478, 2977, 3040, 3076, 3835], "bonded_neighbours_Å": {"H112": "O103 1.07", "Ti121": "O123 1.80, O128 1.80, O133 1.86, O138 1.93, O119 2.18", "O123": "C122 1.40, Ti121 1.80", "O138": "C137 1.42, Ti121 1.93"}, "bader_charges_e": {"H112": 0.68, "O119": -1.28, "Ti121": 2.27, "O123": -1.12, "O138": -1.19, "sum over the atoms from the gas": 0.05}, "gap_eV": {"r²SCAN+rVV10": 4.31, "HSE06-D3(BJ)": 5.62}, "dipole_e_Å": 0.09, "other_bonds_since_the_reactants": "O119–Ti121 formed"}, {"state": "the path's start", "is": "a minimum", "energy_eV": -1.26, "lengths_Å": {"H118–O123": 1.44, "Ti121–O117": 3.44, "O117–H118": 1.05, "Ti121–O123": 1.91}, "other_bonds_since_the_reactants": "O114–Ti121 formed"}, {"state": "intermediate 1", "is": "a minimum", "energy_eV": -1.26, "lengths_Å": {"H118–O123": 1.43, "Ti121–O117": 3.44, "O117–H118": 1.05, "Ti121–O123": 1.92}, "other_bonds_since_the_reactants": "O114–Ti121 formed"}, {"state": "saddle 1", "is": "a saddle", "energy_eV": -1.26, "lengths_Å": {"H118–O123": 1.31, "Ti121–O117": 3.42, "O117–H118": 1.11, "Ti121–O123": 1.95}, "angles_deg": {"O117–H118–O123": 169, "Ti121–O123–H118": 107, "H118–O117–Ti121": 39, "O123–Ti121–O117": 43}, "stiff_vibrations_per_cm": [1312, 1438, 1482, 1484, 1553, 2991, 3065, 3088], "bonded_neighbours_Å": {"O117": "H118 1.11, Ta110 1.81", "H118": "O117 1.11", "Ti121": "O133 1.80, O128 1.80, O138 1.87, O123 1.95, O114 2.16", "O123": "C122 1.43, Ti121 1.95"}, "bader_charges_e": {"O117": -1.15, "H118": 0.67, "Ti121": 2.26, "O123": -1.17}, "gap_eV": {"r²SCAN+rVV10": 4.29, "HSE06-D3(BJ)": 5.59}, "dipole_e_Å": 0.2, "other_bonds_since_the_reactants": "O114–Ti121 formed"}, {"state": "intermediate 2", "is": "a minimum", "energy_eV": -1.3, "lengths_Å": {"H118–O123": 1.05, "Ti121–O117": 3.47, "O117–H118": 1.42, "Ti121–O123": 2.07}, "other_bonds_since_the_reactants": "O114–Ti121 formed"}, {"state": "intermediate 3", "is": "a minimum", "energy_eV": -1.27, "lengths_Å": {"H118–O123": 1.01, "Ti121–O117": 3.36, "O117–H118": 1.54, "Ti121–O123": 2.13}, "other_bonds_since_the_reactants": "O114–Ti121 formed"}, {"state": "saddle 2", "is": "a saddle", "energy_eV": -1.25, "lengths_Å": {"H118–O123": 1.0, "Ti121–O117": 2.88, "O117–H118": 1.62, "Ti121–O123": 2.17}, "angles_deg": {"O117–H118–O123": 147, "Ti121–O123–H118": 96, "H118–O117–Ti121": 59, "O123–Ti121–O117": 58}, "stiff_vibrations_per_cm": [1425, 1461, 1483, 1495, 3024, 3106, 3138, 3153], "bonded_neighbours_Å": {"O117": "Ta110 1.77", "H118": "O123 1.00", "Ti121": "O133 1.78, O128 1.80, O138 1.87, O114 2.02, O123 2.17", "O123": "H118 1.00, C122 1.43, Ti121 2.17"}, "bader_charges_e": {"O117": -1.07, "H118": 0.7, "Ti121": 2.27, "O123": -1.25}, "gap_eV": {"r²SCAN+rVV10": 4.1, "HSE06-D3(BJ)": 5.41}, "dipole_e_Å": 0.09, "other_bonds_since_the_reactants": "O114–Ti121 formed"}, {"state": "the path's end", "is": "a minimum", "energy_eV": -1.57, "lengths_Å": {"H118–O123": 0.97, "Ti121–O117": 2.11, "O117–H118": 2.19, "Ti121–O123": 2.26}, "stiff_vibrations_per_cm": [1361, 1460, 1484, 1488, 3020, 3094, 3161, 3722], "bonded_neighbours_Å": {"O117": "Ta110 1.80, Ti121 2.11", "H118": "O123 0.97", "Ti121": "O133 1.80, O128 1.81, O138 1.87, O117 2.11, O114 2.12, O123 2.26", "O123": "H118 0.97, C122 1.44, Ti121 2.26"}, "bader_charges_e": {"O117": -1.1, "H118": 0.67, "Ti121": 2.29, "O123": -1.22}, "gap_eV": {"r²SCAN+rVV10": 3.96, "HSE06-D3(BJ)": 5.24}, "dipole_e_Å": 0.02, "other_bonds_since_the_reactants": "O114–Ti121 formed"}, {"state": "the surface after the step", "is": "a minimum", "lengths_Å": {"Ti121–O117": 2.05}, "bonded_neighbours_Å": {"O117": "Ta110 1.80, Ti121 2.05", "Ti121": "O133 1.79, O128 1.80, O138 1.83, O117 2.05, O114 2.09"}, "bader_charges_e": {"O117": -1.09, "Ti121": 2.26}, "gap_eV": {"r²SCAN+rVV10": 4.01, "HSE06-D3(BJ)": 5.25}, "band_edges_from_the_vacuum_eV": {"r²SCAN+rVV10": {"highest_filled": -6.39, "lowest_empty": -2.38}, "HSE06-D3(BJ)": {"highest_filled": -7.19, "lowest_empty": -1.95}}, "dipole_e_Å": 0.09, "other_bonds_since_the_reactants": "O114–Ti121 formed"}, {"state": "the leaving gas", "is": "a molecule of CH₄O", "lengths_Å": {"H118–O123": 0.96}, "stiff_vibrations_per_cm": [1368, 1466, 1488, 1501, 2982, 3037, 3104, 3794], "bonded_neighbours_Å": {"H118": "O123 0.96", "O123": "H118 0.96, C122 1.42"}, "bader_charges_e": {"H118": 0.61, "O123": -1.17}, "homo_lumo_gap_eV": {"r²SCAN+rVV10": 6.38, "HSE06-D3(BJ)": 7.04}}]}, "structures": {"about": "Positions in Å of the reacting groups and the atoms that hold them, with the vacuum along +z. The slab is periodic in its plane, so two bonded atoms may be printed a cell apart. The minima and saddles are r²SCAN+rVV10's."}, "notes_on_the_results": {"doubts": ["The path's start lies 0.45 eV above the adsorbed complex. No path up to it was converged, so a higher saddle may lie there. Or a much easier way may start from that complex."]}, "run_times": ["search for the lowest product with the learned potential PET-MAD and D3(BJ), 6 runs (118 to 141 atoms): 311 to 804 s each on 16 vCPUs (AMD EPYC, Intel Xeon).", "first guesses at the step's saddles with the learned potential PET-MAD and D3(BJ), 6 runs (118 to 141 atoms): 310 to 656 s each on 16 vCPUs (AMD EPYC, Intel Xeon).", "relaxations with a learned potential, and not DFT, 7 runs (116 to 141 atoms): 25 to 105 s each on one shared H100.", "checks of the proposed structures with the learned potential PET-MAD and D3(BJ), 7 runs (118 to 141 atoms): 32 to 338 s each on 8 vCPUs (AMD EPYC, Intel Xeon).", "r²SCAN+rVV10 relaxation in VASP, with the learned potential PET-MAD choosing the steps (112 atoms): 765 s on 16 vCPUs (AMD EPYC).", "r²SCAN+rVV10 single point in VASP, after a rough start in RPBE, 43 runs (112 to 141 atoms): 269 to 1,364 s each on 32 vCPUs (AMD EPYC, Intel Xeon).", "r²SCAN+rVV10 relaxation of a molecule in VASP, with the learned potential PET-MAD choosing the steps, 5 runs (3 to 21 atoms): 65 to 6,990 s each on 8 vCPUs (AMD EPYC, Intel Xeon).", "r²SCAN+rVV10 single point of a molecule in VASP, after a rough start in RPBE, 5 runs (3 to 21 atoms): 86 to 684 s each on 8 vCPUs (AMD EPYC, Intel Xeon).", "r²SCAN+rVV10 relaxation in VASP, with the learned potential PET-MAD choosing the steps, 35 runs (116 to 141 atoms): 262 to 3,322 s each on 32 vCPUs (AMD EPYC, Intel Xeon).", "search for the step's paths with the learned potential PET-MAD and D3(BJ) (141 atoms): 8,480 s on 16 vCPUs (AMD EPYC).", "searches for saddles and their ends with a learned potential, and not DFT, 3 runs (141 atoms): 39 to 501 s each on one shared H100.", "turning groups about their bonds, with no energies: 4 s on 4 vCPUs (AMD EPYC).", "r²SCAN+rVV10 search for saddles and their ends in VASP, with the learned potential PET-MAD choosing the steps (141 atoms): 46,055 s on 32 vCPUs (AMD EPYC).", "relaxations with the learned potential PET-MAD and D3(BJ), 2 runs (135 atoms): 58 to 241 s each on 16 vCPUs (AMD EPYC, Intel Xeon).", "rev-vdW-DF2 single point in VASP, after a rough start in RPBE, 7 runs (120 to 141 atoms): 738 to 948 s each on 16 vCPUs (AMD EPYC, Intel Xeon).", "RPBE single point in VASP, after a rough start in RPBE, 7 runs (120 to 141 atoms): 431 to 757 s each on 16 vCPUs (AMD EPYC, Intel Xeon).", "HSE06-D3(BJ) single point in VASP, after a rough start in RPBE, 7 runs (120 to 141 atoms): 2,305 to 6,985 s each on 32 vCPUs (AMD EPYC, Intel Xeon).", "rev-vdW-DF2 single point of a molecule in VASP, after a rough start in RPBE, 2 runs (6 to 21 atoms): 28 to 176 s each on 8 vCPUs (AMD EPYC, Intel Xeon).", "RPBE single point of a molecule in VASP, after a rough start in RPBE, 2 runs (6 to 21 atoms): 24 to 66 s each on 8 vCPUs (AMD EPYC).", "HSE06-D3(BJ) single point of a molecule in VASP, after a rough start in RPBE, 2 runs (6 to 21 atoms): 32 to 141 s each on 8 vCPUs (AMD EPYC, Intel Xeon).", "r²SCAN+rVV10 force constants by finite differences in VASP, 6 runs (120 to 141 atoms): 1,535 to 13,893 s each on 32 vCPUs (AMD EPYC, Intel Xeon).", "r²SCAN+rVV10 force constants by finite differences in VASP, 2 runs (6 to 21 atoms): 934 to 7,071 s each on 8 vCPUs (AMD EPYC)."]}